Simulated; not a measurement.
{"material": "AlN with Ca on 8.33% of the cation sites and Si on 8.33% of the cation sites, stress-free", "wanted": "its permittivity, stiffness and piezoelectric constants", "series": ["AlN with 4 X on cation sites and 4 Si on cation sites, in a cell of 48 formula units, stress-free: the element X changes", "AlN with 4 Ca on cation sites and 4 X on cation sites, in a cell of 48 formula units, stress-free: the element X changes", "AlN with n Ca on cation sites and n Si on cation sites, in a cell of 48 formula units, stress-free: the number n changes", "Wurtzites with 4 Ca on cation sites and 4 Si on cation sites, in a cell of 48 formula units, stress-free: the host changes"], "method": "Plane-wave PAW DFT in our DFT code, at 0 K, in a neutral periodic cell of 48 formula units, Al40Ca4Si4N48, with a smooth cutoff centred at 570 eV (510 in HSE06). Structures were searched with the learned potential PET-MAD, and relaxed on the forces of r²SCAN+rVV10. The cations are in one fixed quasi-random arrangement. The cell's a and c are relaxed, and it keeps its hexagonal shape. Values in r²SCAN, PBEsol, LDA and HSE06 are each relaxed again in that functional, on its own lattice. Gaps are between the last filled and the first empty level on four k-points that include Γ, after a search for lower electronic states. Optical permittivities and Born charges are by perturbation theory, on k-points that our DFT code refines. The ions' harmonic response, the stiffness and the Berry phases are by finite differences on the k-point (¼, ¼, ¼), and in HSE06 on those four points.", "definitions": "Permittivities are relative and at fixed strain, stiffnesses are at fixed field, and piezoelectric constants are the proper ones. All are those of one domain, with no part from moving walls, hopping defects or a change of phase. Axis 3 is c, from a cation to the anion that it bonds along c, and the tensors are averaged about it. d33f = e33/C33 and e31f = e31 − e33·C13/C33 are a clamped film's, kt² = e33²/(e33² + ε₀·ε33·C33), and the sound speed is the longitudinal one at open circuit. The effective polar frequency is that at which one vibration with all the Born charges' strength would give the ions' part of the permittivity. The shifts are means along axis 3, for a field or a strain along it, and linearity is tested only there. Coordinations are Hoppe's effective ones.", "known_errors": ["Mean errors of r²SCAN+rVV10 against measurements at room temperature, with marks that were set beforehand: undoped wurtzites' stiffness, 5% on 15 values (mark 10%); undoped wurtzites' piezoelectric constants, 17% on 6 values (mark 20%); undoped wurtzites' static permittivity, 8% on 5 values (mark 15%); AlScN's stiffness, 5% on 14 values (mark 10%) and 8% on 6 changes with doping (mark 50%); AlScN's piezoelectric constants e, 10% on 11 values (mark 20%) and 22% on 2 changes with doping (mark 50%); AlScN's piezoelectric constants d, 13% on 7 values (mark 30%); d33 in wurtzite alloys other than AlScN, 57% on 4 values (mark 30%), which misses; their gain in d33, 37% on 6 changes with doping (mark 50%); AlN alloys' coupling, 36% on 7 values (mark 30%) and 65% on 2 changes with doping (mark 50%), which misses; AlN alloys' sound speed, 6% on 5 values (mark 7%) and 20% on 3 changes with doping (mark 50%); AlN alloys' static permittivity, 19% on 8 values (mark 20%); wurtzites' optical permittivity, 12% on 11 values (mark 10%) and 37% on 5 changes with doping (mark 50%), which misses.", "For AlN and its alloys alone, the sizes were off by these amounts: static permittivity −35 to +15% (9 values); constants e −13 to +24% (14 values); constants d −22 to +28% (9 values); coupling −4 to +94% (7 values); stiffness −16 to +14% (19 values); optical permittivity −6 to −3% (3 values).", "Most alloys' measured values are films' or resonators', and laboratories differ by up to about half, so that error may not all be the method's. Strained films, GaN's piezoelectric constants and hosts other than AlN, GaN and ZnO weren't checked against measurements.", "Against denser k-meshes, in three alloys, the semilocal permittivities, stiffnesses and e33 moved by 0.2% at most, and the shears' e by under 2%.", "In 8 polar cells VASP, along our DFT code's patterns of shifts, differed on average by 12.6% in the ions' part of ε33, 1.2% in e33 and 0.3% in C33.", "In 12 nitride alloys, the standard deviation between two or three quasi-random arrangements was 0 to 8% in e33, 1 to 12% in d33f and 0 to 5% in ε33."], "phases": {"wurtzite": {"static_permittivity_33": {"r²SCAN+rVV10": 9.95, "r²SCAN": 9.96, "PBEsol": 10.65, "LDA": 10.41, "HSE06": 9.87}, "static_permittivity_11": {"r²SCAN+rVV10": 8.39, "r²SCAN": 8.41, "PBEsol": 8.93, "LDA": 8.71, "HSE06": 8.32}, "optical_permittivity_33": {"r²SCAN+rVV10": 4.52, "r²SCAN": 4.51, "PBEsol": 4.94, "LDA": 4.84, "HSE06": 4.41}, "optical_permittivity_11": {"r²SCAN+rVV10": 4.35, "r²SCAN": 4.34, "PBEsol": 4.73, "LDA": 4.65, "HSE06": 4.25}, "e33_C_per_m2": {"r²SCAN+rVV10": 1.52, "r²SCAN": 1.46, "PBEsol": 1.59, "LDA": 1.67, "HSE06": 1.51}, "e31_C_per_m2": {"r²SCAN+rVV10": -0.53, "r²SCAN": -0.51, "PBEsol": -0.56, "LDA": -0.59, "HSE06": -0.53}, "e15_C_per_m2": {"r²SCAN+rVV10": -0.37, "r²SCAN": -0.35, "PBEsol": -0.39, "LDA": -0.42, "HSE06": -0.37}, "d33_pm_per_V": {"r²SCAN+rVV10": 6.2, "r²SCAN": 6.0, "PBEsol": 7.3, "LDA": 7.3, "HSE06": 6.3}, "d31_pm_per_V": {"r²SCAN+rVV10": -2.5, "r²SCAN": -2.4, "PBEsol": -3.0, "LDA": -3.0, "HSE06": -2.5}, "d15_pm_per_V": {"r²SCAN+rVV10": -3.6, "r²SCAN": -3.4, "PBEsol": -4.1, "LDA": -4.2, "HSE06": -3.5}, "d33f_pm_per_V": {"r²SCAN+rVV10": 4.56, "r²SCAN": 4.4, "PBEsol": 5.18, "LDA": 5.19, "HSE06": 4.58}, "e31f_C_per_m2": {"r²SCAN+rVV10": -1.04, "r²SCAN": -0.99, "PBEsol": -1.13, "LDA": -1.19, "HSE06": -1.05}, "thickness_coupling_kt2_percent": {"r²SCAN+rVV10": 7.3, "r²SCAN": 6.8, "PBEsol": 8.0, "LDA": 8.6, "HSE06": 7.3}, "C33_GPa": {"r²SCAN+rVV10": 333, "r²SCAN": 332, "PBEsol": 307, "LDA": 321, "HSE06": 331}, "C11_GPa": {"r²SCAN+rVV10": 355, "r²SCAN": 354, "PBEsol": 331, "LDA": 347, "HSE06": 356}, "C12_GPa": {"r²SCAN+rVV10": 132, "r²SCAN": 129, "PBEsol": 128, "LDA": 136, "HSE06": 132}, "C13_GPa": {"r²SCAN+rVV10": 111, "r²SCAN": 109, "PBEsol": 109, "LDA": 116, "HSE06": 112}, "C44_GPa": {"r²SCAN+rVV10": 104, "r²SCAN": 105, "PBEsol": 95, "LDA": 99, "HSE06": 105}, "sound_speed_along_c_km_per_s": {"r²SCAN+rVV10": 10.5, "r²SCAN": 10.48, "PBEsol": 10.16, "LDA": 10.3, "HSE06": 10.47}, "gap_eV": {"r²SCAN+rVV10": 3.59, "r²SCAN": 3.6, "PBEsol": 2.96, "LDA": 3.19, "HSE06": 4.4}, "lattice_constants_A": {"r²SCAN+rVV10": [3.141, 5.034], "r²SCAN": [3.145, 5.042], "PBEsol": [3.149, 5.041], "LDA": [3.124, 5.0], "HSE06": [3.142, 5.03]}, "what_explains_them_in_r²SCAN+rVV10": {"c_over_a": 1.603, "mean_u": 0.3816, "least_and_most_buckling_of_a_column_A": [0.37, 0.72], "volume_per_cation_site_A3": 21.5, "density_g_per_cm3": 3.257, "by_element": {"Al": {"coordination": 3.9, "bond_A": 1.892, "bader_charge_e": 2.5, "born_charge_11_33_e": [2.55, 2.69], "shift_against_N_pm_per_MV_per_cm": 0.25, "shift_against_N_pm_per_percent_of_strain": 0.91}, "Ca": {"coordination": 4.0, "bond_A": 2.22, "bader_charge_e": 1.42, "born_charge_11_33_e": [2.16, 2.22], "shift_against_N_pm_per_MV_per_cm": 0.17, "shift_against_N_pm_per_percent_of_strain": 1.92}, "Si": {"coordination": 3.9, "bond_A": 1.786, "bader_charge_e": 3.13, "born_charge_11_33_e": [3.1, 3.31], "shift_against_N_pm_per_MV_per_cm": 0.17, "shift_against_N_pm_per_percent_of_strain": 0.68}, "N": {"coordination": 3.7, "bond_A": 1.883, "bader_charge_e": -2.46, "born_charge_11_33_e": [-2.57, -2.7]}}, "largest_shear_stress_that_the_held_shape_leaves_GPa": 0.3, "effective_polar_frequency_11_33_per_cm": [635, 578], "ions'_part_of_the_permittivity_33": {"linear": 5.43, "between fields of ±1 MV/cm": 5.42}, "with_the_ions_clamped": {"e33_C_per_m2": -0.44, "C33_GPa": 450}, "ions'_part_of_e33_C_per_m2": {"linear": 1.96, "between strains of ±0.5%": 1.96}}}}, "changes": {"from": "AlN, stress-free", "the wurtzite phase's static permittivity along c": {"r²SCAN+rVV10": 0.8, "r²SCAN": 0.79, "PBEsol": 0.86, "LDA": 0.88, "HSE06": 0.72, "methods_agree_on_the_sign": "yes"}, "the wurtzite phase's e33, in C/m²": {"r²SCAN+rVV10": 0.01, "r²SCAN": 0.0, "PBEsol": 0.0, "LDA": 0.03, "HSE06": -0.02, "methods_agree_on_the_sign": "no"}, "the wurtzite phase's d33 with its plane clamped, in pm/V": {"r²SCAN+rVV10": 0.64, "r²SCAN": 0.59, "PBEsol": 0.7, "LDA": 0.76, "HSE06": 0.56, "methods_agree_on_the_sign": "yes"}, "the wurtzite phase's thickness coupling kt², in %": {"r²SCAN+rVV10": 0.5, "r²SCAN": 0.4, "PBEsol": 0.4, "LDA": 0.7, "HSE06": 0.2, "methods_agree_on_the_sign": "yes"}, "the wurtzite phase's C33, in GPa": {"r²SCAN+rVV10": -51, "r²SCAN": -52, "PBEsol": -47, "LDA": -50, "HSE06": -50, "methods_agree_on_the_sign": "yes"}}, "r²SCAN+rVV10_structure_of_the_wurtzite_phase": {"cell_A": [[9.422, 0.0, 0.0], [0.0, 10.88, 0.0], [0.0, 0.0, 10.069]], "fractional_positions": {"Al": "0.0004 0.9980 0.9997; 0.1654 0.2490 0.9964; 0.0002 0.1675 0.2481; 0.1616 0.4126 0.2519; 0.9989 0.9994 0.4998; 0.1662 0.2535 0.5005; 0.9967 0.1675 0.7487; 0.1647 0.4123 0.7442; 0.0027 0.4991 0.9959; 0.1678 0.7487 0.0054; 0.9974 0.6636 0.2533; 0.1644 0.9174 0.2482; 0.9994 0.5019 0.5030; 0.1534 0.7519 0.4988; 0.9985 0.6681 0.7502; 0.1587 0.9173 0.7574; 0.3324 0.9951 0.9935; 0.5000 0.2554 0.0082; 0.3313 0.1690 0.2453; 0.4988 0.4170 0.2395; 0.4949 0.2517 0.4944; 0.3330 0.1596 0.7547; 0.3274 0.5013 0.0136; 0.4982 0.7416 0.0036; 0.5053 0.9198 0.2519; 0.5107 0.7499 0.4962; 0.5017 0.9126 0.7546; 0.8313 0.2597 0.9933; 0.6657 0.1671 0.2565; 0.6685 0.9982 0.5031; 0.8341 0.2484 0.4987; 0.6651 0.1693 0.7413; 0.8368 0.4201 0.7472; 0.6716 0.5034 0.0042; 0.8363 0.7474 0.9956; 0.8314 0.9200 0.2574; 0.6684 0.5011 0.4968; 0.8356 0.7514 0.5025; 0.6753 0.6696 0.7460; 0.8406 0.9143 0.7473", "Ca": "0.3328 0.0042 0.5028; 0.5039 0.4088 0.7603; 0.3334 0.6697 0.7487; 0.6699 0.0074 0.9860", "Si": "0.3313 0.6618 0.2539; 0.3289 0.4948 0.4939; 0.8371 0.4171 0.2523; 0.6717 0.6653 0.2551", "N": "0.9959 0.0010 0.1892; 0.1628 0.2521 0.1848; 0.0002 0.1689 0.4372; 0.1663 0.4233 0.4374; 0.9999 0.0057 0.6886; 0.1646 0.2458 0.6914; 0.9951 0.1678 0.9410; 0.1693 0.4163 0.9390; 0.9907 0.4947 0.1924; 0.1744 0.7411 0.1997; 0.9940 0.6616 0.4379; 0.1430 0.9057 0.4277; 0.0022 0.4999 0.6904; 0.1413 0.7629 0.6810; 0.0040 0.6629 0.9453; 0.1634 0.9134 0.9505; 0.3344 0.9979 0.1921; 0.5028 0.2491 0.1956; 0.3277 0.1952 0.4243; 0.4938 0.4268 0.4361; 0.3293 0.9929 0.7244; 0.4935 0.2226 0.6737; 0.3355 0.1695 0.9467; 0.4984 0.4259 0.9903; 0.3243 0.5065 0.2048; 0.5032 0.7314 0.2018; 0.3324 0.6575 0.4342; 0.5216 0.9046 0.4318; 0.3147 0.4855 0.6588; 0.5277 0.7583 0.6760; 0.3302 0.6620 0.9709; 0.4822 0.8966 0.9409; 0.6704 0.0036 0.2079; 0.8311 0.2643 0.1916; 0.6676 0.1696 0.4429; 0.8353 0.4155 0.4277; 0.6717 0.9998 0.6987; 0.8348 0.2551 0.6855; 0.6627 0.2044 0.9241; 0.8361 0.4244 0.9388; 0.6830 0.5064 0.2012; 0.8232 0.7455 0.1937; 0.6732 0.6635 0.4274; 0.8343 0.9161 0.4455; 0.6897 0.5110 0.6771; 0.8373 0.7497 0.6886; 0.6679 0.6650 0.9408; 0.8591 0.9017 0.9308"}}, "run_times": ["one phase's search with PET-MAD, and its r²SCAN+rVV10 relaxations in our DFT code, 2 runs (96 atoms): 128 to 129 s each on 8 vCPUs (AMD EPYC).", "r²SCAN+rVV10 relaxations and responses to fields and strains, for 1 phase, in our DFT code (96 atoms): 563 s on 16 vCPUs (AMD EPYC).", "the phases relaxed again in r²SCAN, in our DFT code, with steps from PET-MAD (96 atoms): 47 s on 8 vCPUs (AMD EPYC).", "r²SCAN relaxations and responses to fields and strains, for 1 phase, in our DFT code (96 atoms): 484 s on 16 vCPUs (AMD EPYC).", "the phases relaxed again in PBEsol, in our DFT code, with steps from PET-MAD (96 atoms): 40 s on 8 vCPUs (AMD EPYC).", "PBEsol relaxations and responses to fields and strains, for 1 phase, in our DFT code (96 atoms): 280 s on 16 vCPUs (AMD EPYC).", "the phases relaxed again in LDA, in our DFT code, with steps from PET-MAD (96 atoms): 30 s on 8 vCPUs (AMD EPYC).", "LDA relaxations and responses to fields and strains, for 1 phase, in our DFT code (96 atoms): 263 s on 16 vCPUs (AMD EPYC).", "HSE06 relaxations and responses to fields and strains, for 1 phase, in our DFT code (96 atoms): 128 s on one H200."]}